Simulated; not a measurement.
{"step": "CH3C(CH2)(CH3)NH2* → CH3C(CH)(CH3)NH2* + H*", "face": "Rh(111)", "about": "Part of a network of reactions for the thermal atomic layer deposition of Rh on itself. The slab was cut from the crystal at rev-vdW-DF2's lattice (a = 3.811 Å), and is 6.6 Å thick, with its lowest 50% of atoms held. In rev-vdW-DF2's tests of this slab with Cl, CO and an adatom, a finer k-mesh than the energies' moved an energy of adsorption by up to 0.01 eV (0.6%), a wider cell (where the site was the same) by 0.04 eV (2.1%), and more held layers by 0.06 eV (3.0%), where the percentages are of those energies' mean size. The clean slab has no moment in rev-vdW-DF2, but r²SCAN+rVV10 has a magnetic state that is 3 meV an atom lower, which isn't used.", "method": "Plane-wave PAW DFT in our DFT code. rev-vdW-DF2 made the structures and vibrations, from starts that learned potentials proposed, and r²SCAN+rVV10, optB88-vdW and RPBE are single points on those structures. optB88-vdW is close kin to rev-vdW-DF2, so their agreement shows little, and RPBE has no dispersion, so it binds large fragments too weakly. A star marks what is adsorbed. Each fragment is alone in its cell on a clean face, where a film that grows is crowded and rough. Energies are electronic, with no zero-point energy unless they say so. The slab is Rh64, with its lowest 32 atoms held, in a cell of 1.01 nm² by 25 Å, with a dipole correction. Its k-mesh is 2×2 shifted for structures and 3×3 shifted for energies, which are extrapolated from a Gaussian smearing of 0.2 eV. Each energy had a search for lower electronic states. rev-vdW-DF2's also tested for a magnet, and the other methods have spin only where it found one. Wavenumbers are with the slab held still, so by the reduced mass the stretch of a bond to one of its atoms is too low, by up to about half where that atom is much the lighter. Reactants and products are each at their lowest found, and apart, from runs that aren't among those timed here. Atoms count as bonded within 1.22 times the sum of their covalent radii plus 0.1 Å, and hollows of different stacking aren't told apart.", "search": "The learned potential PET-MAD began 18 scans and 40 guesses with the bonds half made, and refined the lowest, which it also tried at 24 other places. Another learned potential climbed from 32 copies of the lowest tops. DFT tried 1 of the lowest paths, and a lower one may exist. Moves between sites and conformers are taken to be faster than the step. One calculator jumped between all these structures, which is the likely cause of any warning on its trajectory's energy.", "known_errors": ["Against 15 barriers of small molecules on Ru, Rh, Ir and NiAl, derived from measurements (three are those of functionals that match molecular beams, one of them RPBE), the mean absolute error was 0.41 eV (46% of the mean size) in rev-vdW-DF2, 0.50 (55%) in r²SCAN+rVV10, 0.35 (39%) in optB88-vdW and 0.16 (18%) in RPBE. On average rev-vdW-DF2 put the 7 from the gas 0.56 eV (77%) too low, the 5 splittings on the surface 0.29 eV (31%) too low and the 3 recombinations 0.28 eV (22%) too high. In rev-vdW-DF2, 29 differences between them of over 0.2 eV (0.87 on average) were 58% off, and 86% had the right sign. So rev-vdW-DF2 missed our pass mark (0.2 eV and 25%, with differences under 50% off and 85% right in sign). RPBE met it. Trends between faces are barely tested. No measured case had a halogen, a precursor or a large ligand, or was on Mo or a silicide.", "A random 162 steps were searched again on PET-MAD alone, about three times as hard and from another seed. In rev-vdW-DF2 its top was over 0.1 eV lower (about 14% of a typical barrier) in 24, and that much higher in 11. Only 10 of the lower ones were converged saddles that lead to the products, and those were at most 0.5 eV lower.", "As a test of the program alone, VASP made r²SCAN+rVV10 single points on the same structures for 1099 steps of smaller fragments without spin. Its barriers differed from our DFT code's by a mean 0.004 eV (0.6% of their mean size), and by at most 0.03."], "outcome": "The top is a saddle that was converged on DFT's forces, with a negative curvature along its mode. DFT relaxations from its two sides gave the structures before and after it. Those could stop at 0.05 eV/Å, so either may be a shelf and no true minimum.", "top_above_the_reactants_eV": {"rev-vdW-DF2": 0.33, "r²SCAN+rVV10": 0.29, "optB88-vdW": 0.44, "RPBE": 0.47, "range": "0.18 eV, 47% of their mean size (0.15 eV without RPBE)"}, "reaction_energy_eV": {"rev-vdW-DF2": -0.26, "r²SCAN+rVV10": -0.33, "optB88-vdW": -0.15, "RPBE": -0.12, "range": "0.21 eV, 98% of their mean size (0.18 eV without RPBE)", "signs": "agree"}, "rates": {"about": "By transition-state theory, at kT/h over the highest in free energy of the top and the two sides, with no tunnelling, diffusion or count of equivalent paths. Where two fragments meet, a constant is per site, and is to be multiplied by both coverages. The adsorbate's atoms vibrate harmonically on a rigid slab, with imaginary modes and those under 50 cm⁻¹ raised to that, which understates the entropy of what is loosely bound.", "°C": [200, 300, 400], "forward": {"rev-vdW-DF2_zero_point_change_to_the_top_eV": -0.12, "rev-vdW-DF2_prefactor_over_the_top_at_300_°C_per_s": "4.4e+12", "log10_rate_constant_per_s": {"rev-vdW-DF2": [10.4, 10.8, 11.2], "r²SCAN+rVV10": [10.8, 11.2, 11.4], "optB88-vdW": [9.2, 9.9, 10.3], "RPBE": [8.9, 9.6, 10.1], "range": [1.9, 1.6, 1.3], "range_without_RPBE": [1.6, 1.3, 1.1]}}, "backward": {"rev-vdW-DF2_zero_point_change_to_the_top_eV": 0.01, "rev-vdW-DF2_prefactor_over_the_top_at_300_°C_per_s": "6.3e+12", "log10_rate_constant_per_s": {"rev-vdW-DF2": [6.4, 7.5, 8.3], "r²SCAN+rVV10": [6.0, 7.2, 8.1], "optB88-vdW": [6.4, 7.6, 8.4], "RPBE": [6.3, 7.5, 8.3], "range": [0.4, 0.4, 0.3], "range_without_RPBE": [0.4, 0.4, 0.3]}}}, "in_rev-vdW-DF2": {"apart": {"CH3C(CH2)(CH3)NH2*": "C to 1 Rh; N to 1 Rh", "CH3C(CH)(CH3)NH2*": "C to 2 Rh; N to 1 Rh", "H*": "H to 3 Rh"}, "along_the_path": {"before": {"eV_against_the_top_on_the_structures_mesh": -0.25, "parting_C1–H3_Å": 1.15, "bonded": "C to 2 Rh; H to 1 Rh; N to 1 Rh"}, "top": {"eV_against_the_top_on_the_structures_mesh": 0.0, "parting_C1–H3_Å": 1.57, "bonded": "C to 2 Rh; H to 1 Rh; N to 1 Rh"}, "after": {"eV_against_the_top_on_the_structures_mesh": -0.62, "parting_C1–H3_Å": 2.9, "bonded": "C to 2 Rh; H to 3 Rh; N to 1 Rh"}}, "at_the_top": {"bonds_to_the_slab_Å": {"C1–Rh(s)": [2.08, 2.12], "H3–Rh(s)": [1.61], "N13–Rh(s)": [2.13]}, "own_bonds_Å": {"C1–C4": 1.53, "C4–C5": 1.53, "C4–C9": 1.54, "C4–N13": 1.5}, "bader_charge_e": -0.01, "bader_charges_e": {"C1": -0.22, "C4": 0.32, "C5": 0.01, "C9": 0.01, "N13": -0.94}, "work_function_eV": {"clean": 5.43, "with_it": 4.11}, "d_band_centre_of_the_bonded_atoms_when_clean_eV": -1.77, "largest_move_of_a_slab_atom_Å": 0.16, "wavenumbers_cm-1": "760i 79 85 102 208 235 242 255 312 369 397 415 528 549 577 619 758 889 904 921 944 981 1021 1041 1112 1186 1216 1255 1343 1365 1417 1426 1442 1448 1557 1935 2877 2905 2931 2976 3000 3013 3018 3308 3385", "structure_Å": "C1 0.00 0.00 1.74; H2 0.13 -0.98 2.25; H3 -1.57 -0.17 1.74; C4 0.14 1.10 2.81; C5 1.58 1.13 3.33; H6 1.66 1.83 4.18; H7 1.88 0.13 3.69; H8 2.28 1.42 2.54; C9 -0.84 0.86 3.97; H10 -1.88 0.87 3.62; H11 -0.72 1.63 4.74; H12 -0.65 -0.12 4.43; N13 -0.17 2.43 2.19; H14 -1.15 2.70 2.38; H15 0.43 3.17 2.58; Rh(s) -1.40 0.11 0.16; Rh(s) 1.28 0.10 0.10; Rh(s) -0.05 2.50 0.07"}}, "run_times": ["a search for a fragment's poses with the learned potential PET-MAD (79 atoms): 704 s on 16 vCPUs (AMD EPYC).", "a search for a step's saddles with the learned potential PET-MAD (79 atoms): 1,002 s on 16 vCPUs (AMD EPYC).", "rev-vdW-DF2 search for a saddle and its ends in our DFT code, with the learned potential PET-MAD choosing the steps (79 atoms): 473 s on 16 vCPUs (AMD EPYC).", "rev-vdW-DF2 relaxation of a slab in our DFT code (64 atoms): 27 s on 16 vCPUs (AMD EPYC).", "rev-vdW-DF2 single point on a slab in our DFT code, with a search for lower electronic states, 3 runs (64 to 79 atoms): 18 to 446 s each on 16 vCPUs (AMD EPYC).", "r²SCAN+rVV10 single point on a slab in our DFT code, with a search for lower electronic states, 2 runs (64 to 79 atoms): 101 to 265 s each on 16 vCPUs (AMD EPYC).", "optB88-vdW single point on a slab in our DFT code, with a search for lower electronic states, 2 runs (64 to 79 atoms): 40 to 63 s each on 16 vCPUs (AMD EPYC).", "RPBE single point on a slab in our DFT code, with a search for lower electronic states, 2 runs (64 to 79 atoms): 29 to 62 s each on 16 vCPUs (AMD EPYC).", "searches for saddles and their ends with a learned potential, and not DFT (79 atoms): 6 s on one shared H100.", "rev-vdW-DF2 force constants of an adsorbate by finite differences in our DFT code, 3 runs (79 atoms): 617 to 782 s each on 16 vCPUs (AMD EPYC, Intel Xeon)."]}